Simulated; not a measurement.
{"formula": "BaHAsO4·H2O", "space_group": "Pbca", "property": "band gap", "method": {"name": "HSE06, without phonons or spin–orbit coupling, but for the values that name the coupling", "program": "dft"}, "notes": ["Coordinates of k are in the reciprocal axes of the conventional cell."], "structure": {"cell": {"a": 7.811, "b": 8.729, "c": 14.625}, "sites": [["Ba", "8c", 0.1383, 0.1847, 0.0826], ["H", "8c", 0.0471, 0.6745, 0.6329], ["H", "8c", 0.0951, 0.5992, 0.7277], ["H", "8c", 0.2747, 0.2548, 0.3081], ["As", "8c", 0.1513, 0.0602, 0.3866], ["O", "8c", 0.0089, 0.6616, 0.0667], ["O", "8c", 0.0913, 0.6107, 0.8453], ["O", "8c", 0.1196, 0.5964, 0.6617], ["O", "8c", 0.183, 0.5565, 0.4589], ["O", "8c", 0.2135, 0.1609, 0.2872]], "relaxed_in": "r²SCAN", "starting_structure": "a measured one from the Crystallography Open Database"}, "values": {"band_gap_eV": 6.16, "gap_type": "direct", "valence_top_at": "Γ", "conduction_bottom_at": "Γ", "least_direct_gap_eV": 6.16, "band_gap_with_spin_orbit_eV": 6.16}, "ground_state": {"method": "r²SCAN", "program": "dft", "energy_above_hull_meV_per_atom": 0, "band_gap_eV": 4.96, "magnetic_order": "none"}, "notes_on_the_results": {"notes": ["The valence bands are as high at a point near k = (0, 0.33, 0.44), to within 0.01 eV.", "Spin–orbit coupling doesn't change the gap in r²SCAN on this structure, and so is taken not to change HSE06's."], "on_the_method": {"known_error": "In our tests on 19 crystals other than halides to which it gave over 6 eV, HSE06 missed the measured gap, mostly an edge of absorption, by 0.65 eV on average, and was usually too narrow."}}, "run_times": {"this_property": ["HSE06 single point with band energies (80 atoms, 8 k-points, bands at 5 k-points): 50 s on 32 vCPUs (AMD EPYC).", "r²SCAN+SOC single point with band energies (80 atoms, 12 k-points, with a search for the band edges over many further k-points): 1.8 min on 16 vCPUs (Intel Xeon).", "Together these used 55 vCPU-minutes.", "Of these, the runs added for a study of the band edges with spin–orbit coupling (methods run: r²SCAN+SOC) used 28 vCPU-minutes.", "A calculation may also rest on runs that weren't added for it."]}}